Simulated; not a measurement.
{"formula": "ScRhIr2B", "space_group": "P4/mmm", "property": "relaxed structure and formation energy", "method": {"name": "r²SCAN", "program": "our DFT code", "known_error": "On alloys and other crystals with few anions or none in our tests, it missed measured formation enthalpies by 0.05 eV per atom and volumes by 1.5% on average. Its competing phases and elements may have used any of our builds. Put on one zero, their energies agreed within 0.13 meV per atom in nine of ten, but about one magnetic run in fifty ended in another state."}, "notes": ["A learned potential took the relaxation's first steps, and DFT finished it. No distortion of lower symmetry was looked for, except any that an order of spins or orbitals brings, so the crystal may be unstable against one.", "The values with spin–orbit coupling rest on a further run, with no atom moved. All the others leave it out. In our tests on six compounds, our DFT code and VASP differed by 0.01 eV per atom on average in the coupling's effect on the formation energy.", "The hull is built from a list of measured and predicted phases of these elements, in the same method. Most of those were relaxed by a learned potential and then loosely by DFT, which in a few left the potential's cell as it was.", "In our tests the cohesive energies of 22 transition metals missed by 0.4 eV per atom on average, and a compound carries its elements' errors in proportion.", "The states at the Fermi level are averaged over about 0.1 eV.", "The formation energy is relative to hcp Sc (ferromagnetic in r²SCAN, unlike the real metal; the moments lower that metal by about 40 meV per Sc atom), fcc Rh, fcc Ir and α-rhombohedral B.", "Our list of phases has no other structure of this formula, so none was compared."], "values": {"formation_energy_eV_per_atom": -0.752, "energy_above_hull_meV_per_atom": 51, "cohesive_energy_eV_per_atom": 6.73, "band_gap_eV": 0.0, "states_at_fermi_level_per_eV_per_atom": 0.51, "unenhanced_sommerfeld_coefficient_mJ_per_K2_per_mol_of_atoms": 1.19, "density_g_per_cm3": 13.0, "volume_Å3_per_atom": 13.87, "magnetic_order": "none", "formation_energy_with_spin_orbit_eV_per_atom": -0.731, "band_gap_with_spin_orbit_eV": 0.0, "states_at_fermi_level_with_spin_orbit_per_eV_per_atom": 0.52, "dimensions_of_bonding": 3, "is_polar": false, "nearest_neighbours_Å": {"Ir–B": 2.05, "Rh–B": 2.06, "Sc–Rh": 2.9}, "neighbours": {"Sc": "4 Rh at 2.90 Å and 8 Ir at 2.91 Å [cuboctahedron]", "Rh": "2 B at 2.06 Å (180° apart), 4 Sc at 2.90 Å and 8 Ir at 2.91 Å", "Ir": "2 B at 2.05 Å (180° apart), 4 Ir at 2.90 Å, 4 Sc at 2.91 Å and 4 Rh at 2.91 Å", "B": "4 Ir at 2.05 Å and 2 Rh at 2.06 Å [BIr₄Rh₂ octahedron]"}, "lowest_mixture_of_other_formulas": [{"formula": "Sc2Rh3Ir3B", "space_group": "R3m", "share_of_atoms": 0.5, "formation_energy_eV_per_atom": -0.825, "structure_is_from": "our own calculations"}, {"formula": "Sc2Ir5B3", "space_group": "P4/mbm", "share_of_atoms": 0.333, "formation_energy_eV_per_atom": -0.839, "structure_is_from": "our own calculations"}, {"formula": "Sc2Ir6B", "space_group": "Fm-3m", "share_of_atoms": 0.1, "formation_energy_eV_per_atom": -0.825, "structure_is_from": "OQMD"}, {"formula": "RhB", "space_group": "P6_3/mmc", "share_of_atoms": 0.067, "formation_energy_eV_per_atom": -0.435, "structure_is_from": "the Materials Project"}], "energy_above_that_mixture_meV_per_atom": 51}, "structure": {"cell": {"a": 4.107, "c": 4.112}, "sites": [["Sc", "1a", 0, 0, 0], ["Rh", "1c", 0.5, 0.5, 0], ["Ir", "2e", 0, 0.5, 0.5], ["B", "1d", 0.5, 0.5, 0.5]], "relaxed_in": "r²SCAN", "before_relaxation": {"source": "a calculated one from the Alexandria database", "space_group": "P4/mmm", "cell": {"a": 4.141, "c": 4.147}, "sites": [["Sc", "1a", 0, 0, 0], ["Rh", "1c", 0.5, 0.5, 0], ["Ir", "2e", 0, 0.5, 0.5], ["B", "1d", 0.5, 0.5, 0.5]]}}, "notes_on_the_results": {"notes": ["No lower state came from starting with parallel or opposed spins."]}, "run_times": {"relaxation_and_ground_state": ["The learned potential PET-MAD, first guess at the structure, which DFT may not use (5 atoms): 17 s on 4 vCPUs (AMD EPYC).", "Our DFT code, r²SCAN single point, 10 runs: from 5 s (5 atoms, 432 k-points, light settings) to 19 s (10 atoms, 216 k-points, spin-polarised, light settings) on 4 vCPUs (AMD EPYC), summing to 1.8 min.", "Our DFT code, r²SCAN relaxation (5 atoms, 588 k-points, 5 steps): 12 s on 4 vCPUs (AMD EPYC).", "Our DFT code, r²SCAN single point with band energies (5 atoms, 600 k-points, bands at 283 k-points): 9 s on 4 vCPUs (AMD EPYC).", "Our DFT code, r²SCAN single point with density of states (5 atoms, 250 k-points, 2,000-point k-mesh for the density of states): 12 s on 4 vCPUs (AMD EPYC).", "Our DFT code, r²SCAN+SOC single point with density of states (5 atoms, 250 k-points, 2,000-point k-mesh for the density of states): 13 s on 16 vCPUs (AMD EPYC).", "Together these used 14 vCPU-minutes."]}}